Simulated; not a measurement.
{"formula": "CaMg2AsP", "space_group": "P3m1", "property": "electronic permittivity and Born charges", "method": {"name": "HSE06 perturbation theory, with the ions held, on the structure from r²SCAN", "program": "dft", "known_error": "In our tests of HSE06 on 19 crystals without moments, the electronic permittivity was typically 2% from the measured one, and at worst 35% too low."}, "notes": ["The indices and the reflectance, at normal incidence, hold well below the gap and above the vibrations, and the polarisability is by Clausius and Mossotti's relation. A single permittivity is a mean over directions, and the single index and the reflectance follow from the mean electronic permittivity. The principal indices are listed lowest first, and the birefringence is their spread.", "Tensors have x along a and y in the plane of a and b, and a Born tensor is that of the atom at its site's listed position, with a row for each direction of the field. An element's sites are numbered in the structure's order.", "The structure's stability wasn't tested in HSE06.", "The remaining notes are on the crystal's structure and ground state.", "The gap in r²SCAN is typically 20 to 30% too narrow, by our tests."], "values": {"electronic_permittivity": 7.28, "refractive_index": 2.7, "principal_refractive_indices": [2.68, 2.68, 2.733], "birefringence": 0.053, "reflectance_below_the_gap": 0.211, "electronic_polarisability_Å3_per_formula_unit": 18.1, "electronic_permittivity_tensor": [[7.18, 0, 0], [0, 7.18, 0], [0, 0, 7.47]], "born_charges_e": [{"site": "Ca", "mean": 2.37, "tensor": [[2.27, 0, 0], [0, 2.27, 0], [0, 0, 2.57]]}, {"site": "Mg1", "mean": 1.8, "tensor": [[1.8, 0, 0], [0, 1.8, 0], [0, 0, 1.79]]}, {"site": "Mg2", "mean": 1.71, "tensor": [[1.76, 0, 0], [0, 1.76, 0], [0, 0, 1.62]]}, {"site": "As", "mean": -2.86, "tensor": [[-2.85, 0, 0], [0, -2.85, 0], [0, 0, -2.88]]}, {"site": "P", "mean": -3.02, "tensor": [[-2.98, 0, 0], [0, -2.98, 0], [0, 0, -3.11]]}]}, "structure": {"cell": {"a": 4.288, "c": 7.034}, "sites": [["Ca", "1a", 0, 0, 0], ["Mg", "1b", "1/3", "2/3", 0.3573], ["Mg", "1c", "2/3", "1/3", 0.626], ["As", "1b", "1/3", "2/3", 0.7464], ["P", "1c", "2/3", "1/3", 0.2509]], "relaxed_in": "r²SCAN", "starting_structure": "a calculated one from the Open Quantum Materials Database"}, "ground_state": {"method": "r²SCAN", "program": "dft", "energy_above_hull_meV_per_atom": 4, "magnetic_order": "none"}, "run_times": {"this_property": ["HSE06 single point (5 atoms, 48 k-points): 12 s on 16 vCPUs (Intel Xeon).", "HSE06 DFPT permittivity and Born charges with their ground state (5 atoms, 48 k-points, 600-point k-mesh for the field's response in a reduced basis, 1,568-point k-mesh for the sum of the electric susceptibility, 18-point k-mesh for the exact exchange in that response): 4.0 min on 32 vCPUs (Intel Xeon).", "Together these used 2.2 vCPU-hours."]}}